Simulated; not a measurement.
{"formula": "Sr3Ag4Zn2", "space_group": "C2/m", "property": "orbital make-up of the electronic states", "method": {"name": "r²SCAN, with Löwdin's projections of the states", "program": "our DFT code", "known_error": "In our tests on 61 crystals, our DFT code and VASP agreed within 0.05 eV on a centre and 1 point on a share nine times in ten, but another choice of orbitals often changes a share by 10 to 60% of itself, and typically moves a centre by 0.1 eV, or by 0.3 for an early metal's d and 0.7 for a metal's p."}, "notes": ["Our DFT code projects the states on free atoms' orbitals, made orthogonal by Löwdin's method, and our own script averages over energy, so counts and shares are approximate.", "A shell's centre is the mean energy of the middle 80% of its filled states, over all its element's atoms, and its marks are the means around their 10% and 90% points. Its count includes its share of the bonds, so a formally empty shell has one too.", "In our tests against measurement (in arXiv:1505.05245 and arXiv:2007.11150), r²SCAN put the d states of Zn and Cd 1.6 to 3.2 eV too high.", "Energies are from the Fermi level, and states are counted down to −12 eV, or −17 for Zn 3d. A shell may have gaps between its marks, so its centre is a mean and needn't be a level. Weight in a distant band can pull a mark far out, and the centre too.", "Densities of states are of both spins, and are converged to about 5%, except beside narrow peaks and in dips. Those at the Fermi level are averaged over about 0.1 eV, so beside a steep edge they take in its tail.", "The empty d shell of Sr is projected on for the shares, and not for the counts.", "The d shell of Sr is wide enough to take in part of the neighbours' states, so its weight at the Fermi level can be too high."], "caution": "Some of these results are doubtful; see the notes after them.", "values": {"filled_shells": {"Ag 4d": {"electrons_per_atom": 9.9, "centre_eV": -5.04, "lower_mark_eV": -5.7, "upper_mark_eV": -4.4}, "Zn 3d": {"electrons_per_atom": 10.0, "centre_eV": -7.53, "lower_mark_eV": -7.6, "upper_mark_eV": -7.3}}, "states_at_the_fermi_level_per_eV_per_atom": 0.51, "mean_states_per_eV_per_atom_in_ranges_from_the_fermi_level": {"−1.5 to 0 eV": 0.34, "−0.3 to 0 eV": 0.49, "0 to 0.3 eV": 0.54, "0 to 1.5 eV": 0.63}, "shares_at_the_fermi_level_percent": {"Sr 4d": 39, "Ag 4d": 3, "the rest": 58}, "states_at_the_fermi_level_per_eV_per_atom_of_its_element": {"Sr 4d": 0.6, "Ag 4d": 0.029, "Zn 3d": 0.005}}, "structure": {"cell": {"a": 11.677, "b": 4.634, "c": 9.076, "beta": 106.01}, "sites": [["Sr", "2a", 0, 0, 0], ["Sr", "4i", 0.3361, 0, 0.3305], ["Ag", "4i", 0.0624, 0, 0.3876], ["Ag", "4i", 0.2823, 0, 0.9371], ["Zn", "4i", 0.3863, 0, 0.7161]], "relaxed_in": "r²SCAN", "starting_structure": "a calculated one from the Alexandria database"}, "ground_state": {"method": "r²SCAN", "program": "our DFT code", "energy_above_hull_meV_per_atom": 11, "magnetic_order": "none"}, "notes_on_the_results": {"notes": ["Within 1.5 eV of the Fermi level the density of states, per eV and atom and averaged over about 0.1 eV, is highest (0.69) at +0.70 eV. Within 1.5 eV of the Fermi level it is lowest (0.26) at the lower end of that range.", "The rest of the states lies in shells that aren't named, such as most elements' outer s, or in no orbital, as between the atoms. At the Fermi level it is so large that the named shells are a poor description. Most metals' empty p shells aren't projected on, so their neighbours' counts and shares take in part of that weight.", "The remaining notes are on the crystal's structure and ground state.", "The crystal's relaxation moved far from the starting structure."]}, "run_times": {"this_property": ["Our DFT code, r²SCAN single point with density of states, 2 runs (9 atoms, 256 k-points, 1,800-point k-mesh for the density of states): 46 s each on 16 vCPUs (AMD EPYC).", "Of these, the runs added for the analysis of the shells (methods run: r²SCAN) used 12 vCPU-minutes.", "Of these, the runs added for the analysis of the Fermi level (methods run: r²SCAN) used 12 vCPU-minutes.", "A calculation may also rest on runs that weren't added for it."]}}